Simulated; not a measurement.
{"formula": "Ni5Si", "space_group": "Cmmm", "property": "magnetic moments under pressure", "method": {"name": "r²SCAN, from cells of slightly less and more volume with the shape and atoms relaxed, at 0 K", "program": "dft", "known_error": "In our tests of r²SCAN on three strongly magnetic metals, the net moment's fall with pressure was within 12% of the measured one in two of them, but three times too small in YFe₂, and in 29 crystals whose d ln m/d ln V was 1 or more, another meta-GGA found no magnetic order in half, and typically differed by a factor of two in the rest."}, "caution": "The crystal's structure or ground state is in some doubt; see the notes after the results.", "values": {"log_moment_slope_with_log_volume": 2.31, "hydrostatic_bulk_modulus_GPa": 227}, "structure": {"cell": {"a": 3.51, "b": 10.258, "c": 3.484}, "sites": [["Ni", "2a", 0, 0, 0], ["Ni", "4i", 0, 0.3347, 0], ["Ni", "4j", 0, 0.1631, 0.5], ["Si", "2c", 0.5, 0, 0.5]], "relaxed_in": "r²SCAN", "starting_structure": "a calculated one from the Alexandria database"}, "ground_state": {"method": "r²SCAN", "program": "dft", "energy_above_hull_meV_per_atom": 28, "magnetic_order": "ferromagnetic"}, "notes_on_the_results": {"notes": ["With 2% less and more volume (steps of 0.02 in ln V), and the shape and atoms relaxed, in the same magnetic order, the pressure changes by +4.76 and −4.32 GPa, which is a bulk modulus of 227 GPa. Each 1% of volume changes a by 0.34%, b by 0.31% and c by 0.36%.", "The integral of the spin density's size, which is 0.40 μB per atom, changes by −4.64% when squeezed and by +4.59% when stretched, so d ln m/d ln V is 2.31. The net moment changes by −0.083 and +0.082 μB per formula unit.", "The remaining notes are on the crystal's structure and ground state.", "DFT often gives a metal weak moments that the real one lacks, so this one's may not be real."]}, "run_times": {"this_property": ["r²SCAN relaxation in a fixed cell, 6 runs (6 atoms, 1,350 k-points, spin-polarised): from 13 s (1 step) to 49 s (3 steps) on 16 vCPUs (AMD EPYC), summing to 2.6 min."]}}